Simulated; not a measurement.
{"formula": "LaP", "space_group": "Fm-3m", "property": "relaxed structure and ground state", "method": {"name": "rVV10", "program": "VASP 6.6.1", "in_general": "The crystal is relaxed with density functional theory in VASP, a plane-wave PAW code, using rVV10, a nonlocal van der Waals functional, with spin. DFT starts from a learned potential's guess (PET-MAD or PET-OMat) where that lies near the starting structure, and from the starting structure too where the guess goes far. A few collinear magnetic orders are tried wherever a moment survives, and the relaxation keeps the starting symmetry unless such an order lowers it. All this is at 0 K, for perfectly ordered crystals, without zero-point energy, spin–orbit coupling or a Hubbard U. VASP gives the energies, forces and stresses, and our own optimiser moves the atoms and the cell, with the stress corrected for the finite cutoff."}, "values": {"volume_Å3_per_atom": 28.22, "density_g_per_cm3": 5.0, "formation_energy_eV_per_atom": -1.603, "band_gap_eV": 0.0, "magnetic_order": "none"}, "structure": {"cell": {"a": 6.089}, "sites": [["La", "4a", 0, 0, 0], ["P", "4b", 0.5, 0.5, 0.5]], "relaxed_in": "rVV10", "starting_structure": "a measured one from the Crystallography Open Database", "before_relaxation": {"space_group": "Fm-3m", "cell": {"a": 6.025}, "sites": [["La", "4a", 0, 0, 0], ["P", "4b", 0.5, 0.5, 0.5]]}}, "measured": ["Measured at an unlisted temperature: a = 6.025 Å (Meng and Ren, Journal of Solid State Chemistry 95, 346, 1991; COD 1538844). The relaxed volume is 3.2% larger."], "notes_on_the_results": {"notes": ["Relaxed LaP: space group Fm-3m, 2 atoms in the primitive cell, 28.22 Å³ per atom, 5.00 g/cm³", "Neighbours: La has 6 P at 3.04 Å [LaP₆ octahedron]. P has 6 La at 3.04 Å.", "Formation energy: −1.603 eV per atom, from double hcp La (space group P6_3/mmc) and black P (space group Cmce; measured enthalpies usually start from red P or else from white P, which lies higher).", "Magnetism: no moments. No lower state came from starting with parallel spins.", "Band gap (rVV10): none, as the valence and conduction bands overlap, by at least 0.07 eV. The density of states at the Fermi level, averaged over about 0.1 eV, is 0.04 per eV per atom."]}, "run_times": {"this_calculation": ["VASP, rVV10 single point, 3 runs (2 atoms, light settings): from 14 s (9×9×9 k-mesh, spin-polarised) to 16 s (5×5×5 k-mesh, spin-polarised) on 16 vCPUs (AMD EPYC), summing to 45 s.", "The learned potential PET-OMat, finite-difference Hessian to precondition DFT's relaxation, 2 runs (2 atoms): 5 s each on 4 vCPUs (AMD EPYC).", "VASP, rVV10 relaxation, 2 runs (2 atoms, 3 steps): 32 s (9×9×9 k-mesh) and 47 s (2,000 k-points) on 16 vCPUs.", "VASP, rVV10 single point with band energies (2 atoms, 9×9×9 k-mesh, bands at 311 k-points): 38 s on 16 vCPUs (AMD EPYC).", "Together these used 44 vCPU-minutes."]}}